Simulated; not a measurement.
{"formula": "Zn7Sb2O12", "space_group": "C2/c", "property": "Bader charges", "method": {"name": "r²SCAN, with Bader's analysis of the density", "program": "our DFT code", "known_error": "In our tests on over 100 crystals, our DFT code's and VASP's mean charges of an element differed by 0.01 e in the median, and by about 0.3 e at most, in perchlorates, where our DFT code's match a calculation with all the electrons."}, "notes": ["A Bader charge is not an oxidation state: in a salt it's usually smaller, and in an alloy it also counts how the atoms share the space.", "Our own script averages the atoms' charges, and gives any maximum of the density on a bond between two like atoms of a non-metal or metalloid to those atoms.", "The values leave out spin–orbit coupling.", "The remaining notes are on the crystal's structure and ground state.", "The gap of an oxide of Zn, Cd, In or tetravalent Sn in r²SCAN is often half the real one."], "structure": {"cell": {"a": 8.597, "b": 8.646, "c": 13.388, "beta": 106.89}, "sites": [["Zn", "4a", 0, 0, 0], ["Zn", "4c", 0.25, 0.25, 0], ["Zn", "4e", 0, 0.8556, 0.25], ["Zn", "8f", 0.0758, 0.2365, 0.1612], ["Zn", "8f", 0.155, 0.3562, 0.5769], ["Sb", "8f", 0.1717, 0.4934, 0.3355], ["O", "8f", 0.0183, 0.2301, 0.006], ["O", "8f", 0.073, 0.4946, 0.1754], ["O", "8f", 0.1027, -0.0031, 0.1714], ["O", "8f", 0.1586, 0.265, 0.3273], ["O", "8f", 0.1747, 0.2783, 0.8352], ["O", "8f", 0.2404, 0.4971, 0.4889]], "relaxed_in": "r²SCAN", "starting_structure": "a calculated one from the Materials Project"}, "values": {"mean_charges_e": {"Zn": 1.35, "Sb": 3.01, "O": -1.29}, "mean_basin_volumes_Å3": {"Zn": 9.8, "Sb": 8.9, "O": 12.6}}, "ground_state": {"method": "r²SCAN", "program": "our DFT code", "energy_above_hull_meV_per_atom": 17, "magnetic_order": "none"}, "notes_on_the_results": {"notes": ["The remaining notes are on the crystal's structure and ground state.", "The crystal lies 17 meV per atom above another structure of this formula, in space group Cmme."]}, "run_times": {"this_property": ["Our DFT code, r²SCAN single point with Bader charges (42 atoms, 96 k-points): 28 s on 16 vCPUs (AMD EPYC)."]}}